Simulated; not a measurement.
{"formula": "TaCoIrZn", "space_group": "F-43m", "property": "Bader charges", "method": {"name": "r²SCAN, with Bader's analysis of the density", "program": "our DFT code", "known_error": "In our tests on over 100 crystals, our DFT code's and VASP's mean charges of an element differed by 0.01 e in the median, and by about 0.3 e at most, in perchlorates, where our DFT code's match a calculation with all the electrons."}, "notes": ["A Bader charge is not an oxidation state: in a salt it's usually smaller, and in an alloy it also counts how the atoms share the space.", "Our own script averages the atoms' charges, and gives any maximum of the density on a bond between two like atoms of a non-metal or metalloid to those atoms.", "Electrons between the atoms, as in an electride, count as an atom's unless the density has a maximum there.", "The values leave out spin–orbit coupling."], "caution": "The crystal's structure or ground state is in some doubt; see the notes after the results.", "values": {"mean_charges_e": {"Ta": 1.45, "Co": -0.16, "Ir": -1.61, "Zn": 0.32}, "mean_basin_volumes_Å3": {"Ta": 12.7, "Co": 12.3, "Ir": 20.3, "Zn": 11.0}}, "structure": {"cell": {"a": 6.087}, "sites": [["Ta", "4a", 0, 0, 0], ["Co", "4c", 0.25, 0.25, 0.25], ["Ir", "4d", 0.75, 0.75, 0.75], ["Zn", "4b", 0.5, 0.5, 0.5]], "relaxed_in": "r²SCAN", "starting_structure": "a calculated one from the Alexandria database"}, "ground_state": {"method": "r²SCAN", "program": "our DFT code", "energy_above_hull_meV_per_atom": 0, "magnetic_order": "antiferromagnetic"}, "notes_on_the_results": {"notes": ["The remaining notes are on the crystal's structure and ground state.", "The crystal's relaxation moved far from the starting structure.", "The crystal's relaxation began in space group I-4m2 with 4 atoms in the primitive cell, and ended within 0.03 Å of the higher symmetry of space group F-43m.", "Only some starts reach its moments, and DFT often gives such a metal moments that the real one lacks, so this one's may not be real."]}, "run_times": {"this_property": ["Our DFT code, r²SCAN single point with Bader charges (8 atoms, 768 k-points, spin-polarised): 2.0 min on 4 vCPUs (AMD EPYC)."]}}